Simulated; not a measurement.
{"formula": "ZnPt2O6", "space_group": "P-31m", "property": "band gap", "method": {"name": "HSE06, without phonons or spin–orbit coupling", "program": "dft", "known_error": "In our tests HSE06 and r²SCAN disagreed on which magnets are half-metals, as on Co₂MnSi and Co₂FeSi, and we have no test of one spin's gap against measurement."}, "notes": ["HSE06 exaggerates a metal's splitting of the spins, and can make a half-metal of one that really has no such gap, or no moments.", "The calculation keeps the crystal's symmetry, so it could miss a gap that needs orbitals or charges to order, or atoms to pair.", "Spin–orbit coupling, which is left out, can open a gap in a partly filled 4d or 5d shell.", "The remaining notes are on the crystal's structure and ground state.", "Without a U, r²SCAN can turn an insulating oxide or halide with moments into a metal.", "r²SCAN can give a metal moments that are too large, or that the real one lacks, and can choose the wrong order."], "caution": "The crystal's structure or ground state is in some doubt; see the notes after the results.", "structure": {"cell": {"a": 5.154, "c": 4.284}, "sites": [["Zn", "1a", 0, 0, 0], ["Pt", "2d", "1/3", "2/3", 0.5], ["O", "6k", 0.3496, 0, 0.255]], "relaxed_in": "r²SCAN", "starting_structure": "a calculated one from the Alexandria database"}, "values": {"band_gap_eV": 0.0, "gap_of_one_spin_eV": 3.39, "sizes_of_the_largest_moments_within_atomic_spheres_μB": {"O": 0.24, "Pt": 0.21}}, "ground_state": {"method": "r²SCAN", "program": "dft", "energy_above_hull_meV_per_atom": 124, "band_gap_eV": 0.0, "band_gap_with_spin_orbit_eV": 0.0, "magnetic_order": "ferromagnetic"}, "notes_on_the_results": {"notes": ["It is a half-metal in HSE06: the majority spin has a gap of 3.39 eV, with the Fermi level about 0.9 eV above the gap's lower edge.", "In r²SCAN it is a half-metal too.", "The remaining notes are on the crystal's structure and ground state.", "The Pt ions lie on a symmetry axis and, by a rough count from the net moment, may have their d level partly filled, and no run started from a Jahn–Teller distortion that alternates from ion to ion. So r²SCAN could have missed a gap that needs such a distortion, or an order of the orbitals or charges.", "Spin–orbit coupling takes the ground state's density of states at the Fermi level from 0.32 to 0.45 per eV per atom."]}, "run_times": {"this_property": ["HSE06 single point with band energies (9 atoms, 162 k-points, bands at 12 k-points, spin-polarised): 33 s on 16 vCPUs (AMD EPYC).", "PBEsol+U single point (9 atoms, 36 k-points, spin-polarised): 5 s on 4 vCPUs (AMD EPYC).", "HSE06 single point (9 atoms, 162 k-points, spin-polarised): 24 s on 16 vCPUs (AMD EPYC).", "Together these used 16 vCPU-minutes."]}}